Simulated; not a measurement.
{"formula": "K2WBr4F2", "space_group": "C2/m", "property": "refractive index and optical absorption", "method": {"name": "r²SCAN+U+rVV10 by independent particles, moved to HSE06's gap, without excitons, local fields, phonons or spin–orbit coupling", "program": "dft", "known_error": "We have no test on magnets, and in our tests on 54 other crystals with direct gaps over 1.2 eV, it missed the refractive index measured below the gap by 3% on average."}, "notes": ["In a magnet one shift for all transitions is crude, and those within an ion's own shell, which colour many such crystals, are missing. If p, d or f levels of W form a band edge, spin–orbit coupling mixes them, which can brighten a weak or forbidden transition, though not one that parity forbids, and can shrink the spread between polarisations.", "Spin–orbit coupling, which is left out, may change the gap and this spectrum.", "The onsets share the error of HSE06's gap. In our one test on a magnet of a 4d or 5d metal HSE06's gap was about 2 eV wider than the measured one, and in 44 magnetic insulators of 3d metals it missed by 0.7 eV on average.", "The remaining notes are on the crystal's structure and ground state.", "The magnetic orders were compared without spin–orbit coupling, which is strong on W, and can change which is lowest.", "r²SCAN+U+rVV10 can choose the wrong magnetic order, or give one to a crystal that really has none."], "caution": "Some of these results are doubtful; see the notes after them.", "values": {"refractive_index_at_long_wavelengths": 1.87, "electronic_permittivity": 3.49, "refractive_index_at_589_nm": 1.93, "refractive_index_at_589_nm_by_polarisation": {"nearly perpendicular to the bc plane": 1.77, "at 11° from c": 1.99, "at 8° from b": 2.02}, "birefringence_at_long_wavelengths": 0.203, "birefringence_at_589_nm": 0.257, "abbe_number": null, "onset_of_direct_absorption_at_1_per_μm_eV": 3.09, "onset_above_band_gap_eV": 1.38, "onset_of_direct_absorption_at_10_per_μm_eV": 3.52, "direct_absorption_at_589_nm_per_μm": 0, "efficiency_of_an_ideal_solar_cell_0.5_μm_thick_by_direct_absorption_percent": 4.4}, "structure": {"cell": {"a": 11.559, "b": 7.354, "c": 7.235, "beta": 129.29}, "sites": [["K", "4i", 0.2534, 0, 0.6965], ["W", "2a", 0, 0, 0], ["Br", "8j", 0.0362, 0.2465, 0.7894], ["F", "4i", 0.2107, 0, 0.2761]], "relaxed_in": "r²SCAN+U+rVV10 (U = 3 eV on W)", "starting_structure": "a calculated one from the Alexandria database"}, "ground_state": {"method": "r²SCAN+U+rVV10", "program": "dft", "energy_above_hull_meV_per_atom": 11, "magnetic_order": "antiferromagnetic"}, "notes_on_the_results": {"notes": ["Every transition is moved down by 0.22 eV, which makes the least direct gap 1.80 eV, as in HSE06. The band gap in HSE06 is 1.71 eV, and without phonons nothing is absorbed between the two.", "The transition across r²SCAN+U+rVV10's least direct gap is forbidden or nearly so: its Kane energy 2|p|²/m is under 0.01 eV. The first transition at that point whose mean Kane energy is 1 eV or more lies 2.89 eV higher.", "Direct absorption that is under 1 per μm, but can still matter in a thick piece, begins at the least direct gap of 1.80 eV.", "Some polarisation reaches 1 per μm at 1.83 eV, but from 1.91 to 3.06 eV none does, and only at 3.38 eV do they all. The first polarisation lies at 40° from b and the last at 60° from c, 83° apart. In between, the strongest absorption falls back to 0.00 per μm, at 2.08 eV.", "Up to 9 eV, the mean ε₂, smoothed by 0.1 eV, has 6 peaks, of which the lowest in energy and the most prominent are 0.98 at 3.5 eV, 1.8 at 4.3 eV, 3.5 at 5.8 eV and 3.3 at 7.1 eV.", "The mean index rises by 0.0723 from 656 to 486 nm, for an Abbe number of 12.9, which doesn't count, since the crystal absorbs at or near those wavelengths.", "Sunlight (AM1.5G) offers 22.2 mA/cm² above the band gap of 1.71 eV, of which a film 500 nm thick on a mirror, with no reflection at its front, absorbs 3.5 by direct transitions. With only the radiative loss of a perfect absorber with that gap, a film's efficiency would be 4.4%.", "A weaker band lies below the main absorption, and the onset at 1 per μm may be either's.", "The remaining notes are on the crystal's structure and ground state.", "The crystal's relaxation moved far from the starting structure.", "The lowest calculated mixture of competing phases rests on the fitted energy of W, with which that metal's compounds are usually off by 0.1 eV for each of its atoms, and seldom by over 0.3. Alloys and other metal-rich compounds of W are left out in r²SCAN+U+rVV10, and one of them might lower the mixture.", "The gap in r²SCAN+U+rVV10 may be too narrow, but a U on Mo or W can also open a gap in a crystal that is really a metal."]}, "run_times": {"this_property": ["HSE06 single point with band energies, 2 runs (18 atoms, 18 k-points, bands at 6 k-points, spin-polarised): 61 s to 1.7 min each on 16 vCPUs.", "PBEsol+U single point, 2 runs (18 atoms, 8 k-points, spin-polarised): 11 to 17 s each on 4 vCPUs (Intel Xeon).", "PBEsol+U search for the lowest filling of the orbitals (18 atoms, 8 k-points, spin-polarised, light settings): 6.0 min on 4 vCPUs (Intel Xeon).", "r²SCAN+U+rVV10 single point with independent-particle optics (18 atoms, 90 k-points, 45-point k-mesh for the optics, 170 bands, k·p interpolation between the k-points, spin-polarised): 46 s on 16 vCPUs (AMD EPYC).", "r²SCAN+U+rVV10 single point with independent-particle optics (18 atoms, 90 k-points, 1 k-point for the optics, 43 empty bands, spin-polarised): 56 s on 16 vCPUs (AMD EPYC).", "Together these used 97 vCPU-minutes."]}}